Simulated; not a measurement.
{"formula": "MgSiP2", "space_group": "I-42d", "property": "Seebeck coefficient against doping and temperature", "of": {"carriers": "electrons"}, "method": {"name": "Boltzmann equation at a constant relaxation time, on HSE06's bands with spin–orbit coupling, as our own script fitted them to its levels and r²SCAN's", "program": "The DFT code and BoltzTraP2 26.3.1", "known_error": "In our only tests with gaps over 1 eV in r²SCAN, on three oxides and TiCoSb, whose gaps reach 2.2 eV, it fell short of all 14 measured coefficients, typically by a third."}, "notes": ["BoltzTraP2 interpolated the bands from 156 k-points that symmetry leaves distinct, and misses further points near the edges by about 1 meV.", "Each mass is that of one parabolic band with as many electrons and the same conductivity or Seebeck coefficient.", "The values without an axis are for grains of all orientations side by side.", "While one sign of carrier conducts, the coefficient depends on how the relaxation time changes with energy, and not on its length. The second set of values has scattering in proportion to the density of states, which in doped crystals missed measurements by more, nearly always falling short, and sometimes had the wrong sign.", "Doping only moves the Fermi level in the static crystal's bands, which is crude at 10²¹ per cm³. Phonon drag and polarons are left out, and whether the crystal can be so doped or so heated isn't calculated.", "The remaining notes are on the crystal's structure and ground state.", "The gap in r²SCAN is typically 20 to 30% too narrow, by our tests."], "caution": "Some of these results are doubtful; see the notes after them.", "values": {"net_doping_per_cm3": [1e+18, 1e+19, 1e+20, 1e+21], "seebeck_coefficient_microvolt_per_K": {"300 K": [-356, -171, -49, null], "600 K": [-448, -255, -101, null], "900 K": [-513, -318, -155, null]}, "seebeck_coefficient_with_scattering_by_density_of_states_microvolt_per_K": {"300 K": [-306, -130, -28, null], "600 K": [-396, -205, -54, null], "900 K": [-446, -252, -79, null]}, "seebeck_coefficient_by_axis_microvolt_per_K": {"a": {"300 K": [-355, -170, -48, null], "600 K": [-446, -253, -98, null], "900 K": [-509, -314, -150, null]}, "c": {"300 K": [-358, -173, -52, null], "600 K": [-452, -260, -106, null], "900 K": [-522, -327, -166, null]}}, "conductivity_over_relaxation_time_1e18_per_ohm_m_s": {"300 K": [0.08, 0.8, 7.4, null], "600 K": [0.078, 0.77, 7.2, null], "900 K": [0.075, 0.74, 7.1, null]}, "conductivity_over_relaxation_time_by_axis_1e18_per_ohm_m_s": {"a": {"300 K": [0.083, 0.82, 7.4, null], "600 K": [0.079, 0.78, 7.2, null], "900 K": [0.075, 0.75, 7.0, null]}, "c": {"300 K": [0.075, 0.75, 7.3, null], "600 K": [0.074, 0.74, 7.3, null], "900 K": [0.073, 0.73, 7.3, null]}}, "fermi_level_above_the_conduction_band_bottom_eV": {"300 K": [-0.04, 0.03, 0.22, null], "600 K": [-0.14, -0.01, 0.2, null], "900 K": [-0.26, -0.07, 0.17, null]}, "conductivity_mass_in_electron_masses": {"300 K": [0.35, 0.35, 0.38, null], "600 K": [0.36, 0.37, 0.39, null], "900 K": [0.38, 0.38, 0.4, null]}, "seebeck_mass_in_electron_masses": {"300 K": [0.34, 0.34, 0.36, null], "600 K": [0.35, 0.35, 0.39, null], "900 K": [0.39, 0.39, 0.46, null]}, "highest_power_factor_over_relaxation_time_1e10_W_per_m_K2_s": {"300 K": 5.6, "600 K": 20, "900 K": 38}, "doping_at_that_power_factor_per_cm3": {"300 K": 5e+20, "600 K": 6e+20, "900 K": 7e+20}, "seebeck_coefficient_at_that_power_factor_microvolt_per_K": {"300 K": -40, "600 K": -72, "900 K": -97}, "with_a_coefficient_of_at_least_100_microvolt_per_K": {"highest_power_factor_over_relaxation_time_1e10_W_per_m_K2_s": {"300 K": 2.4, "600 K": 7.4, "900 K": 37}, "doping_at_that_power_factor_per_cm3": {"300 K": 2e+19, "600 K": 1e+20, "900 K": 6e+20}, "seebeck_coefficient_at_that_power_factor_microvolt_per_K": {"300 K": -129, "600 K": -101, "900 K": -101}}, "gap_of_these_bands_eV": 2.0}, "structure": {"cell": {"a": 5.721, "c": 10.195}, "sites": [["Mg", "4a", 0, 0, 0], ["Si", "4b", 0, 0, 0.5], ["P", "8d", 0.2927, 0.25, 0.125]], "relaxed_in": "r²SCAN", "starting_structure": "a calculated one from the Open Quantum Materials Database"}, "ground_state": {"method": "r²SCAN", "program": "dft", "energy_above_hull_meV_per_atom": 0, "magnetic_order": "none"}, "notes_on_the_results": {"notes": ["The bands are r²SCAN's, corrected by a fit to HSE06's own levels at 56 k-points. Near the edges the fit misses a point that is left out of it by about 1 meV, on average.", "The bands have a gap of 2.00 eV, against a gap of 1.62 eV in r²SCAN with spin–orbit coupling.", "Within 0.3 eV of their bottom, the conduction bands have minima at Γ (one valley).", "A null Seebeck coefficient at one doping is where the Fermi level would lie over 0.5 eV beyond the gap, which wasn't calculated.", "The highest power factor is sought among the dopings of 10¹⁷ to 10²¹ per cm³ that give the coefficient the carriers' own sign, and leave the Fermi level within 0.5 eV of the gap. At 300, 600 and 900 K it is still rising at one of those limits. At 300, 600 and 900 K its coefficient is under 100 μV/K in size, so the carriers' own conduction of heat would leave a poor thermoelectric."]}, "run_times": {"this_property": ["r²SCAN+SOC single point with band energies, 3 runs (8 atoms, 75 k-points): from 14 s (bands at 30 k-points) to 22 s (bands at 93 k-points) on 16 vCPUs (AMD EPYC), summing to 53 s.", "r²SCAN+SOC single point with band energies (8 atoms, 75 k-points, bands at 8 k-points): 14 s on 4 vCPUs (AMD EPYC).", "Gaussian-process model of a hybrid's correction to the bands, 3 runs: 1 to 2 s each on 4 vCPUs (AMD EPYC), summing to 4 s.", "HSE06+SOC single point with band energies, 2 runs (8 atoms, 32 k-points, light settings): 3.1 min (bands at 20 k-points) and 6.9 min (bands at 28 k-points) on 16 vCPUs (AMD EPYC).", "BoltzTraP2, band interpolation and Boltzmann transport (8 atoms, 16 bands, 156 irreducible k-points): 7 s on 4 vCPUs (AMD EPYC).", "BoltzTraP2, band interpolation and search for valleys (8 atoms, 16 bands, 156 irreducible k-points): 3 s on 4 vCPUs (AMD EPYC).", "Together these used 2.9 vCPU-hours."]}}